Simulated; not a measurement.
{"formula": "CaZn3O4", "space_group": "Cm", "property": "point defect", "of": {"defect": "Zn on Ca's site"}, "method": {"name": "r²SCAN supercell at one k-point, searched from several starting structures in PBEsol, corrected for its size, and set against HSE06's band edges", "program": "VASP 6.6.1, with our DFT code for the band edges and the permittivity, and pydefect 0.10.1 for the correction"}, "notes": ["Charges from +2 to −2 were calculated, in a supercell of 72 atoms whose images lie 10.1 Å apart. There, at one mean-value k-point, away from Γ, VASP relaxed 17 defect structures with PBEsol, and then, with r²SCAN, the best at each charge that the defect held. A relaxation stops, often at its first step in the second functional, once it is predicted to gain under 4 meV more in the first or 8 meV in the second, and that gain is counted. One that runs out of steps may have up to 50 meV left. The size correction (after Kumagai and Oba) uses a static permittivity of 8.8 to 9.5 by axis.", "An electron that might trap itself beside it wasn't sought. Only the nearest neighbours are listed, so longer bonds may be left out. HSE06 often makes so wide a gap too narrow, by a few tenths of an eV or, in the widest, by over 2 eV, so levels may lie further from one edge or both than is given, and one just inside the true gap may be missed. The edges' error also passes into the formation energies of charged states, and of those with a shallow or localised carrier.", "The remaining notes are on the crystal's structure and ground state.", "The gap of an oxide of Zn, Cd, In or tetravalent Sn in r²SCAN is often half the real one."], "caution": "Some of these results are doubtful; see the notes after them.", "structure": {"cell": {"a": 12.103, "b": 3.374, "c": 5.784, "beta": 117.89}, "sites": [["Ca", "2a", 0, 0, 0], ["Zn", "2a", 0.2402, 0, 0.8913], ["Zn", "2a", 0.5006, 0, 0.4877], ["Zn", "2a", 0.7557, 0, 0.4133], ["O", "2a", 0.0552, 0, 0.6887], ["O", "2a", 0.3087, 0, 0.2922], ["O", "2a", 0.5742, 0, 0.2545], ["O", "2a", 0.7935, 0, 0.7895]], "relaxed_in": "r²SCAN", "starting_structure": "a calculated one from the Alexandria database"}, "values": {"host_band_gap_eV": 3.02, "stable_charges": [0], "transition_levels": [], "formation_energy_with_fermi_level_at_valence_band_top_eV": {"0": -1.0}, "formation_energy_with_fermi_level_in_mid_gap_eV": -1.0, "growth_for_these_energies": {"favours_the_defect": "most", "chemical_potentials_from_elements_at_0_K_eV": {"Zn": 0.0, "Ca": -3.17}, "in_equilibrium_with": ["the phases into which the crystal would decompose, in its place", "solid CaO from the Materials Project", "solid ZnO from the Materials Project"]}}, "ground_state": {"method": "r²SCAN", "program": "our DFT code", "energy_above_hull_meV_per_atom": 100, "magnetic_order": "none"}, "notes_on_the_results": {"notes": ["Its formation energy is below zero at every Fermi level, so either the crystal takes up this defect in bulk, or a competing phase that would limit it isn't listed.", "Aligned by the mean electrostatic potential, HSE06's valence-band top lies 0.85 eV below r²SCAN's, and its conduction-band bottom 0.36 eV above r²SCAN's, whose gap is 1.81 eV with the supercell's settings. Unless it is said below, a deep level stays put while those edges move, so its depth changes by that edge's shift.", "At a charge of 0, it has 4 O at 1.93 to 1.99 Å, where Ca had 4 O at 2.14 to 2.21 Å. At a charge of +1 the defect has the localised hole. It is shared by two O, which close from 3.00 to 2.77 Å and hold 28% of its orbital each.", "At a charge of +2 it or the atoms near it can rearrange, but the best such structure that was found misses being stable by 0.75 eV where it comes nearest: it has 4 O at 1.85 to 2.09 Å, where Ca had 4 O at 2.14 to 2.21 Å, and lies 0.6 Å off the site, and 2 O atoms have moved 0.9 Å towards the defect's site, and two O have formed a bond of 1.55 Å.", "These energies put the crystal 100 meV per atom above its competing phases of other formulas, so it is taken as level with them, which narrows the chemical potentials' range or fixes them.", "The following capture's numbers are only for information, and aren't settled, since the energy of one of its two charges isn't. At a charge of +1 the defect can capture an electron from the conduction-band bottom, which frees 2.68 eV. The atoms then move, by 1.8 amu^½ Å in mass-weighted distance, and give 0.54 eV to phonons, so the emission peaks at 2.14 eV. Of that relaxation, 0.27 eV is the correction for the cell's size, mostly for the ions' polarisation beyond it. The motion and its forces are only those within the cell. By the forces that set off that motion, the phonons' mean energy is 58 meV, and so the Huang–Rhys factor is 9.4. That makes the band 0.42 eV wide at half its height in the cold, and 0.46 eV at 300 K. The two states' parabolas cross 2.1 eV up, which is the classical barrier to capture without light. Any error in HSE06's gap passes into these energies.", "A hole traps itself beside it by 0.34 eV, and in the perfect crystal by 0.20 eV, so the defect hardly binds it, and the energy and levels at a charge of +1 aren't counted.", "These numbers aren't settled, and are only for information. With the Fermi level at the valence-band top, the formation energy came out at −0.59 eV at a charge of +2 and −1.34 eV at +1. A localised carrier's energy is from an orbital of the distorted cell without it, and moves with its band edge from r²SCAN to HSE06. Counted from the valence-band top, the runs put the level (+1/0) at 0.34 eV.", "O₂ is taken as no richer than at 1000 K and 1 bar, and all else is at 0 K. No growth is in equilibrium with so unstable a crystal. Its own atoms' chemical potentials are on average 0.10 eV higher than those that are used, and one element's may be many times that, which would shift the formation energies, but not the levels.", "The remaining notes are on the crystal's structure and ground state.", "Learned potentials relaxed some other structures of this formula and put them higher, and DFT didn't calculate them, so one may still be lower."], "on_the_method": {"known_error": "This sort of defect wasn't checked systematically, but donors' levels deeper than 0.1 eV were 0.4 eV from measured ones on average, and anion vacancies' 0.6 eV; formation energies were 0.5 eV off for Schottky and Frenkel pairs, nearly all in halides, and a like calculation of neutral oxygen vacancies was 0.8 eV off."}}, "run_times": {"this_property": ["Our DFT code, r²SCAN single point (8 atoms, 96 k-points): 8 s on 4 vCPUs (AMD EPYC).", "Our DFT code, HSE06 single point with band energies (8 atoms, 108 k-points, bands at 1 k-point): 39 s on 16 vCPUs (AMD EPYC).", "Our DFT code, r²SCAN single point with band energies (8 atoms, 225 k-points, bands at 4 k-points): 11 s on 4 vCPUs (AMD EPYC).", "Our DFT code, r²SCAN DFPT Γ-point phonons, permittivity and Born charges with their ground state (8 atoms, 135 k-points, further k-points of its own for the field's response): 37 s on 16 vCPUs (AMD EPYC).", "pydefect, finite-size charge corrections, 20 runs: 2 to 4 s each on 4 vCPUs (Intel Xeon), summing to 46 s.", "Its runs, timed or not, include those on the perfect crystal, and any on an element, but not those behind its hull of competing phases."]}}